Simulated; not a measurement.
{"title": "On bare amorphous HfO₂, BF₃ converts the oxide: one Hf atom leaves with F ligands, and the rest of the reagent stays", "sort": "conversion", "process": "A model of a step in thermal atomic layer etching. Materials and reagents are varied systematically, so this pair needn't be a known or workable etch.", "surface": "bare amorphous HfO₂. The reacting atom is one of the top Hf atoms, chosen for its low coordination. It starts with 5 O as neighbours.", "notation": "Each energy is that of its equation's right side less the left, so it's negative where energy is released. What isn't in square brackets is a gas.", "series": [{"series": "On oxides, BF₃ converts the oxide: a metal atom leaves with F ligands, and the rest of the reagent stays", "what_changes": "the surface", "here": "bare amorphous HfO₂"}, {"series": "On bare amorphous HfO₂, a reagent converts the oxide: one Hf atom leaves with F ligands, and the rest of the reagent stays", "what_changes": "the reagent", "here": "BF₃"}], "method": {"slab": "The slab was cut from a glass that the learned potential PET-MAD-S 1.6 quenched from the melt, and that r²SCAN+rVV10 relaxed to zero stress. Its lower part is held, and carries three split water molecules. That potential placed the water, and annealed the slab, and r²SCAN+rVV10 then chose among several forms. For this record DFT relaxed all but the 49 held atoms of the slab's 93 (Hf₂₈H₆O₅₉), in a periodic cell of 11.05 by 10.82 Å at 92° (1.19 nm²) that is 30 Å high.", "dft": "Plane-wave PAW DFT in our DFT code, with a cutoff of 570 eV (around which the plane waves fade out), the Γ point alone, Gaussian smearing of 0.02 eV and a dipole correction. Each gas is one molecule in a box, at the same cutoff. Structures were converged on r²SCAN+rVV10's own forces, to 0.03 eV/Å unless a doubt says otherwise, by our optimiser, in which a learned potential only chooses the next point. Each energy is then a single point with a search for lower electronic states, magnetic ones included. The values in HSE06-D3(BJ), rev-vdW-DF2, RPBE and ωB97M-V are such single points on r²SCAN+rVV10's structures, and not those methods' own minima or saddles. RPBE has no dispersion term, so can put a state that dispersion binds, as it does a large adsorbed molecule, far too high.", "search": "Each changed surface was searched with the potential PET-MAD-S 1.6, learned from r²SCAN without spin, with D3(BJ) added, in 480 relaxations from random starts, short hot dynamics, ligands placed anew and hops of anions. Only forms in which every ligand is whole and bonded to some metal atom or the new centre, and no other metal atom has moved by over 1.6 Å, were counted. Those counts include a deeper search, from new starts and with more moves of anions, for the surface with 2 B in place of its Hf atom, and 2 F adsorbed. Molecules' shapes and spins were searched with the learned potential OrbMol-v2. DFT relaxed the lowest one or few of each, and its own lowest is given. A lower form may exist."}, "known_errors": ["This sort of step hasn't been checked against measurements on surfaces.", "A search with twice the effort and another seed led DFT to a form of one of the changed surfaces over 0.1 eV lower in 11 of 46 repeated cases (by up to 1.33 eV). Those repeats were made without any deeper search. On halides, slabs with 1.5 to 2.1 times the atoms changed 12 cases' energies by 0.076 eV on average (2.1% of their mean size), and by at most 0.22. VASP, on the same structures and where it found the same total moments, changed 26 cases' energies by 0.035 eV on average (1.3% of their mean size), and by at most 0.18. A finer k-mesh changed 24 cases' energies by 0.007 eV on average (0.2% of their mean size), and by at most 0.08.", "With two or more ligands on the atom, one search alone can miss a far lower form. ", "Molecules and crystals passed our check of the changes between like cases, against measured or tabulated enthalpies, which include the vibrations that these energies lack. r²SCAN+rVV10's mean errors, with their shares of the enthalpies' mean size, were 0.17 eV (5%) for 19 sublimations of halides, 0.10 eV (9%) for 13 gaseous dimers and adducts, 0.31 eV (33%) for 9 gas reactions that each exchange two to four F for Cl (half of it from InF₃ alone) and 0.33 eV (35%) for 4 reactions that form gaseous acetylacetonates. In the first two groups its values mostly lie above the enthalpies. On r²SCAN+rVV10's structures the four shares were 4, 8, 50 and 52% in HSE06-D3(BJ); 11, 10, 39 and 46% in rev-vdW-DF2; 43, 42, 41 and 53% in RPBE; 4, 5, 35 and 24% in ωB97M-V.", "Energies are electronic ones, extrapolated to no smearing, with no zero-point, thermal or entropy terms and no spin–orbit coupling. They hold for this slab and coverage, and the slab's size wasn't varied for this case.", "These are differences between minima. No barrier was calculated, nor any decomposition of the ligands, and each gas is the one written molecule, though some would condense or form larger ones.", "A conversion counts from the free reagent and the bare surface, so it includes the binding of all that stays. The merely adsorbed reagent may lie far lower, so a negative value doesn't show that the oxide is etched."], "doubts": ["This is one patch of 1.2 nm² of one glass, whose sites differ from each other and from other patches'."], "values": [{"quantity": "energy of the conversion", "definition": "[the starting surface] + 2 BF₃ → [the surface with 2 B in place of its Hf atom, and 2 F adsorbed] + HfF₄", "eV": {"r²SCAN+rVV10": -2.46, "HSE06-D3(BJ)": -2.36, "rev-vdW-DF2": -2.45, "RPBE": -2.37, "ωB97M-V": -2.39}, "agreement": "The 4 methods with dispersion agree on the sign, and span 0.10 eV, or 4% of r²SCAN+rVV10's value. RPBE, without dispersion, has the same sign as r²SCAN+rVV10."}], "notes": ["In the converted surface, 1 of the surface's own O has changed site. That state's energy includes this, on which the methods can differ much."], "states": {"about": "All of these are r²SCAN+rVV10's, unless a key names another method. An atom's number is its place in the cell, and a bonded neighbour is any atom within about 1.3 times the sum of the covalent radii. A slab's gap and edges are those of the whole thin slab at its k-points, surface states and underside included, so they aren't the material's own. Where a molecule has no bound empty level, its LUMO is a state of its box. The dipole is the whole cell's, and is positive where its positive end is on top. Numbers differ from state to state. Positions are those of the reacting atom, its ligands and their bonded neighbours, or of the atoms around a vacancy, with the vacuum along +z.", "each": [{"state": "the starting surface", "formula": "Hf₂₈H₆O₅₉", "bonded_neighbours_Å": {"Hf84": "O68 2.01, O83 2.01, O54 2.02, O81 2.06, O78 2.22"}, "bonds_that_tie_it_to_the_surface_Å": {"Hf84": [2.01, 2.01, 2.02, 2.06, 2.22]}, "bader_charges_e": {"Hf84": 2.67}, "gap_eV": {"r²SCAN+rVV10": 4.29, "HSE06-D3(BJ)": 5.35}, "band_edges_from_the_vacuum_eV": {"r²SCAN+rVV10": {"highest_filled": -7.09, "lowest_empty": -2.8}, "HSE06-D3(BJ)": {"highest_filled": -7.79, "lowest_empty": -2.43}}, "dipole_e_Å": -0.37, "positions_Å": "O54 0.50 6.81 13.90; O68 3.05 8.14 14.26; O78 0.85 4.96 15.83; O81 3.36 5.31 15.56; O83 0.99 8.44 15.93; Hf84 1.97 6.80 15.29"}, {"state": "BF₃", "formula": "BF₃", "bonded_neighbours_Å": {"B1": "F3 1.31, F2 1.31, F4 1.31"}, "bader_charges_e": {"B1": 2.51, "F4": -0.84}}, {"state": "the surface with 2 B in place of its Hf atom, and 2 F adsorbed", "formula": "Hf₂₇B₂H₆O₅₉F₂", "other_starts_relaxed_by_dft_lie_higher_by_eV": [0.66, 0.82, 0.84, 0.84, 0.88], "bonded_neighbours_Å": {"B93": "O81 1.35, O83 1.39, O68 1.41", "B94": "F95 1.33, O83 1.35, O82 1.37"}, "bonds_that_tie_it_to_the_surface_Å": {"B93": [1.35, 1.39, 1.41], "B94": [1.35, 1.37]}, "ligands'_bonds_to_metal_atoms_Å": ["F: F95–B94 1.33", "F: F96–Hf64 2.20, F96–Hf74 2.18"], "bader_charges_e": {"B93": 2.43, "B94": 2.46, "F95": -0.84, "F96": -0.79, "sum over the ligands": -1.63}, "gap_eV": {"r²SCAN+rVV10": 4.54, "HSE06-D3(BJ)": 5.66}, "band_edges_from_the_vacuum_eV": {"r²SCAN+rVV10": {"highest_filled": -7.59, "lowest_empty": -3.04}, "HSE06-D3(BJ)": {"highest_filled": -8.32, "lowest_empty": -2.66}}, "dipole_e_Å": -0.63, "positions_Å": "Hf64 2.31 10.18 14.73; O68 3.21 8.10 14.36; Hf74 4.76 12.17 16.23; O81 3.82 5.85 15.15; O82 1.02 8.89 15.94; O83 2.72 7.34 16.57; B93 3.26 7.07 15.32; B94 1.60 8.04 16.85; F95 1.03 7.90 18.04; F96 3.18 10.74 16.67"}, {"state": "HfF₄", "formula": "HfF₄", "bonded_neighbours_Å": {"Hf1": "F5 1.89, F2 1.89, F4 1.89, F3 1.89"}, "bader_charges_e": {"Hf1": 2.78, "F2": -0.69, "F3": -0.69, "F4": -0.69, "F5": -0.69}, "homo_lumo_gap_eV": {"r²SCAN+rVV10": 9.38, "HSE06-D3(BJ)": 10.48}, "positions_Å": "Hf1 7.72 7.95 7.55; F2 6.52 6.53 7.22; F3 7.17 9.48 6.59; F4 7.73 8.34 9.40; F5 9.46 7.45 7.01"}]}, "run_times": ["r²SCAN+rVV10 relaxation in our DFT code, with the learned potential PET-MAD choosing the steps, 7 runs (93 to 96 atoms): 36 to 121 s each on 16 vCPUs (AMD EPYC, Intel Xeon).", "r²SCAN+rVV10 single point in our DFT code, with a search for lower electronic states, 7 runs (93 to 96 atoms): 109 to 345 s each on 16 vCPUs (AMD EPYC, Intel Xeon).", "search for low forms with the learned potential PET-MAD and D3(BJ), 4 runs (96 atoms): 1,500 to 2,325 s each on 16 vCPUs (AMD EPYC, Intel Xeon).", "search for low forms with the learned potential PET-MAD and D3(BJ) (93 atoms): 1,671 s on 32 vCPUs (AMD EPYC).", "rev-vdW-DF2 single point in our DFT code, with a search for lower electronic states, 2 runs (93 to 96 atoms): 45 to 72 s each on 16 vCPUs (AMD EPYC).", "RPBE single point in our DFT code, with a search for lower electronic states, 2 runs (93 to 96 atoms): 38 to 48 s each on 16 vCPUs (AMD EPYC, Intel Xeon).", "HSE06-D3(BJ) single point in our DFT code, with a search for lower electronic states (93 atoms): 17 s on one H200.", "ωB97M-V single point in our DFT code, with a search for lower electronic states (93 atoms): 49 s on one H200.", "search for a molecule's low forms with the learned potential OrbMol-v2, 2 runs (4 to 5 atoms): 14 to 16 s each on 8 vCPUs (AMD EPYC, Intel Xeon).", "r²SCAN+rVV10 relaxation of a molecule in our DFT code, with the learned potential OrbMol-v2 choosing the steps, 2 runs (4 to 5 atoms): 15 to 21 s each on 16 vCPUs (AMD EPYC).", "r²SCAN+rVV10 single point of a molecule in our DFT code, with a search for lower electronic states, 2 runs (4 to 5 atoms): 28 to 57 s each on 8 vCPUs (AMD EPYC).", "rev-vdW-DF2 single point of a molecule in our DFT code, with a search for lower electronic states, 2 runs (4 to 5 atoms): 20 to 22 s each on 8 vCPUs (AMD EPYC).", "RPBE single point of a molecule in our DFT code, with a search for lower electronic states, 2 runs (4 to 5 atoms): 10 to 11 s each on 8 vCPUs (AMD EPYC).", "HSE06-D3(BJ) single point of a molecule in our DFT code, with a search for lower electronic states (4 atoms): 23 s on 8 vCPUs (AMD EPYC).", "ωB97M-V single point of a molecule in our DFT code, with a search for lower electronic states (4 atoms): 79 s on 8 vCPUs (AMD EPYC).", "HSE06-D3(BJ) single point in our DFT code, with a search for lower electronic states (96 atoms): 705 s on 16 vCPUs (Intel Xeon).", "ωB97M-V single point in our DFT code, with a search for lower electronic states (96 atoms): 5,550 s on 16 vCPUs (Intel Xeon).", "HSE06-D3(BJ) single point of a molecule in our DFT code, with a search for lower electronic states (5 atoms): 11 s on one H200.", "ωB97M-V single point of a molecule in our DFT code, with a search for lower electronic states (5 atoms): 17 s on one H100."]}